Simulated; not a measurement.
{"formula": "Ho2Au2Sn", "space_group": "P4_2/mnm", "property": "Mössbauer parameters", "of": {"nucleus": "197Au"}, "method": {"name": "r²SCAN", "program": "our DFT code", "known_error": "Those of linear gold(I) were 11 to 38% too small, and those of square-planar gold(III) up to 1.9 mm/s off, most of all where the measured one is near zero."}, "notes": ["Spin–orbit coupling is left out, which can move the gradients at and beside Au and Sn. In our tests it moved some heavy elements' by next to nothing, and Bi's in Bi₂Se₃ by over half.", "The line was fitted to shifts from −1.47 to +2.45 mm/s, so one outside that range may be further off.", "The remaining notes are on the crystal's structure and ground state.", "Ho is calculated as trivalent, with its 4f electrons held in the core, so their moment and levels are left out. Its PAW file is pslibrary's, regenerated with an added f projector that was set by agreement with VASP.", "The ground state's values with spin–orbit coupling are our DFT code's without it, plus the changes that VASP finds in r²SCAN, since our DFT code can't add it with our PAW files that hold 4f electrons in the core."], "caution": "The crystal's structure or ground state is in some doubt; see the notes after the results.", "structure": {"cell": {"a": 7.822, "c": 7.454}, "sites": [["Ho", "4f", 0.1591, 0.1591, 0], ["Ho", "4g", 0.3185, 0.6815, 0], ["Au", "8j", 0.3722, 0.3722, 0.2258], ["Sn", "4d", 0, 0.5, 0.25]], "relaxed_in": "r²SCAN", "starting_structure": "a calculated one from the Materials Project"}, "values": {"sites": {"Au": {"isomer_shift_mm_per_s": null, "quadrupole_splitting_mm_per_s": -1.05, "Vzz_1e21_V_per_m2": -9.59, "asymmetry": 0.41, "Vzz_axis": "at right angles to c (towards a neighbouring Au)"}}}, "ground_state": {"method": "r²SCAN", "program": "our DFT code", "energy_above_hull_meV_per_atom": 39, "magnetic_order_without_4f_moments": "none"}, "notes_on_the_results": {"notes": ["The parameters are for atoms at rest. Velocities are for the γ ray of 77.3 keV. The splitting has the sign of eQVzz, for the ground level's tabulated quadrupole moment Q of +547 mb (Stone, IAEA, INDC(NDS)-0833, 2021).", "At Au the isomer shift comes out as +5.93 mm/s.", "By Löwdin's projections in our DFT code, Au's d orbitals hold 9.55 electrons, and dxy + dx²−y² − (dxz + dyz)/2 − dz² is +0.01, with z along the axis of Vzz. These counts move charge from anions to cations, so they compare only between sites with like neighbours, and to about 0.03 electron. A positive imbalance makes Vzz more positive, but uneven p orbitals, which aren't counted, often outweigh it.", "The isomer shift is against a source in Pt, from the density at the nucleus by a straight line that is fitted to the measured shifts of 12 sites. It misses those by nearly a fifth of their range, so the shift isn't given as a value. Any hyperfine field from the 4f moments of Ho is left out.", "The remaining notes are on the crystal's structure and ground state.", "Learned potentials relaxed some other structures of this formula and put them higher, and DFT didn't calculate them, so one may still be lower."]}, "run_times": {"this_property": ["Our DFT code, r²SCAN single point with electric field gradients (20 atoms, 384 k-points): 5.2 min on 4 vCPUs (Intel Xeon).", "Our DFT code, r²SCAN single point with electric field gradients on a coarser k-mesh as a check (20 atoms, 200 k-points): 67 s on 4 vCPUs (Intel Xeon).", "Our DFT code, r²SCAN single point (20 atoms, 200 k-points): 32 s on 16 vCPUs (AMD EPYC).", "Together these used 34 vCPU-minutes."]}}